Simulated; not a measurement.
{"formula": "KSc2InS4", "space_group": "P-6m2", "property": "Bader charges", "method": {"name": "r²SCAN, with Bader's analysis of the density", "program": "our DFT code", "known_error": "In our tests on over 100 crystals, our DFT code's and VASP's mean charges of an element differed by 0.01 e in the median, and by about 0.3 e at most, in perchlorates, where our DFT code's match a calculation with all the electrons."}, "notes": ["Sites are numbered by element in the order of the structure's list, and are given only where an element's atoms differ by 0.05 e or more.", "A Bader charge is not an oxidation state: in a salt it's usually smaller, and in an alloy it also counts how the atoms share the space.", "Our own script averages the atoms' charges, and gives any maximum of the density on a bond between two like atoms of a non-metal or metalloid to those atoms.", "The remaining notes are on the crystal's structure and ground state.", "The gap in r²SCAN is typically 20 to 30% too narrow, by our tests."], "values": {"mean_charges_e": {"K": 0.8, "Sc": 1.88, "In": 0.7, "S": -1.31}, "charges_of_unlike_sites_e": {"S1": -1.28, "S2": -1.35}, "mean_basin_volumes_Å3": {"K": 20.4, "Sc": 10.2, "In": 26.2, "S": 28.8}}, "structure": {"cell": {"a": 3.782, "c": 14.712}, "sites": [["K", "1a", 0, 0, 0], ["Sc", "2h", "1/3", "2/3", 0.2485], ["In", "1f", "2/3", "1/3", 0.5], ["S", "2g", 0, 0, 0.3454], ["S", "2i", "2/3", "1/3", 0.1524]], "relaxed_in": "r²SCAN", "starting_structure": "a calculated one from the Open Quantum Materials Database"}, "ground_state": {"method": "r²SCAN", "program": "our DFT code", "energy_above_hull_meV_per_atom": 35, "magnetic_order": "none"}, "run_times": {"this_property": ["Our DFT code, r²SCAN single point with Bader charges (8 atoms, 300 k-points): 19 s on 4 vCPUs (Intel Xeon)."]}}